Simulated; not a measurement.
{"formula": "TmAgPb", "space_group": "P-62m", "property": "phonon-limited electrical resistivity", "method": {"name": "An attempt at harmonic phonons and their coupling to the electrons by linear response in r²SCAN, without spin–orbit coupling, and then at the Boltzmann equation, whose result our own script scales to the converged plasma energy", "program": "our DFT code"}, "notes": ["Our DFT code relaxed the crystal again in r²SCAN, where its volume is the same. Linear response gave its harmonic phonons and their coupling to the electrons, on a mesh that stands for a supercell 13 Å wide. The electrons' smearing of 0.4 eV, with which the phonons were calculated, can hide a weak charge-density wave. For the sums over the Fermi surface, the phonons and their coupling were interpolated onto a much denser mesh.", "The 4f moments of Tm, which would scatter the carriers too, are left out. Spin–orbit coupling is left out, which may matter with Pb.", "The remaining notes are on the crystal's structure and ground state.", "A real form can lie above another if it is made at high pressure or temperature. DFT can also misrank two forms, as r²SCAN puts rutile above anatase, and hcp Co above bcc.", "Tm is calculated as trivalent, with its 4f electrons held in the core, so their moment and levels are left out. Its PAW file is pslibrary's, regenerated with an added f projector that was set by agreement with VASP.", "The ground state's values with spin–orbit coupling are our DFT code's without it, plus the changes that VASP finds in r²SCAN, since our DFT code can't add it with our PAW files that hold 4f electrons in the core."], "caution": "Some of these results are doubtful; see the notes after them.", "values": {"resistivity_300K_microohm_cm": null}, "structure": {"cell": {"a": 7.436, "c": 4.475}, "sites": [["Tm", "3f", 0.4275, 0, 0], ["Ag", "3g", 0.7527, 0, 0.5], ["Pb", "1a", 0, 0, 0], ["Pb", "2d", "1/3", "2/3", 0.5]], "relaxed_in": "r²SCAN", "starting_structure": "a calculated one from the Materials Project"}, "ground_state": {"method": "r²SCAN", "program": "our DFT code", "energy_above_hull_meV_per_atom": 22, "magnetic_order_without_4f_moments": "none"}, "notes_on_the_results": {"notes": ["No value is given. It is a semimetal or a poor metal, with a plasma energy of 1.5 eV in r²SCAN, whose few carriers depend too much on the functional and the mesh.", "The run's numbers follow all the same. They may be far off.", "By the Boltzmann equation, phonons give a perfect crystal 80.9 μΩ cm at 300 K, as the inverse of its mean conductivity. It is 127 in the plane of a and b, and 46.9 along c.", "Carriers, in r²SCAN: a plasma energy of 1.50 eV, 0.12 states per eV per atom at the Fermi level, and a root mean square speed of 0.41 × 10⁶ m/s. The plasma energy is a root mean square over directions. It is 1.23 in the plane of a and b, and 1.92 along c.", "Scattering: λ = 0.15, and λ_tr = 0.16 with each collision counted by how much it turns the current. Half of λ_tr comes from phonons under 7.7 meV. The lifetime, by Drude's formula, is 27.0 fs.", "In μΩ cm, the resistivity is 1207 λ_tr over the square of the plasma energy in eV, times 0.99 for how fully 300 K excites the phonons, and times 0.96 for the rest: the current favours the states that scatter least, and the bands change within kT of the Fermi level. With only the temperature and the phonons' excitation changed, as in Ziman's formula, it rises by 0.340% per K at 300 K, and falls to 18.1 μΩ cm at 77 K, where that formula errs high. Half of the resistivity at 77 K comes from phonons under 5.6 meV.", "The mean free path, weighted by the current, is 11.8 nm. A square wire 8 nm wide along c, the best of three directions at right angles, would have 79.8 μΩ cm, if its walls scatter every electron diffusely. Wires in other directions may differ: in our two tests on cubic metals, they gave up to 7% more in NiAl, and about twice as much in ReO₃.", "By Drude's formula, the resistivity is scaled from the plasma energy on the Fermi surface's mesh to the converged one. The mean free path isn't scaled, and its change with the mesh isn't given. With an eighth of the points on the mesh for the Fermi surface, the resistivity comes out 8% lower, and changes by up to 9% along single directions, and the wire's differs by 5%. That is usually mostly the coarser mesh's own error, and no error bar. The full mesh's density of states is within 3% of the converged one. The phonons' own mesh wasn't refined. At q = (0, 0, 0.5) and q = (0.5, 0, 0.5) in the reciprocal axes of the cell that is given, where a distortion would double the primitive cell, the phonons are merely interpolated, so an instability there could be missed.", "The remaining notes are on the crystal's structure and ground state.", "The crystal lies 22 meV per atom above another structure of this formula, one built by analogy with a form of HoAgPb, in space group P6_3mc."], "on_the_method": {"known_error": "In our tests it gave 0.35 to 1.6 times the measured resistivities of 37 compounds, and typically 0.85 times, but no crystal in those tests has 4f moments. Those runs had passed the checks that this one failed."}}, "run_times": {"this_property": ["Our DFT code, r²SCAN single point, 2 runs (9 atoms): 10 s (45 k-points) and 15 s (539 k-points) on 4 vCPUs.", "Our DFT code, r²SCAN relaxation (9 atoms, 225 k-points, 2 steps): 20 s on 4 vCPUs (Intel Xeon).", "Our DFT code, r²SCAN DFPT electron–phonon coupling with its ground state, Boltzmann resistivity and Eliashberg equations (9 atoms, 96 k-points, 12-point q-mesh, 2,592-point fine k- and q-mesh): 18 min on 60 vCPUs (Intel Xeon).", "Together these used 18 vCPU-hours."]}}